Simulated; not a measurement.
{"formula": "MgPd6In5", "space_group": "Cmmm", "property": "optical response and colour of a metal", "method": {"name": "r²SCAN", "program": "dft", "known_error": "In our tests on 21 metals, its reflectance near 633 nm missed the measured one by 4 percentage points in the median, but by 19 to 28 in copper, TiN and AuAl₂, and in an earlier test by 38 in VN."}, "notes": ["The spectrum is that of independent particles, without local fields or spin–orbit coupling. The free electrons' damping isn't calculated, but taken as 0.1 eV. The transitions between bands are smeared by 0.1 eV, and their lifetimes, which would smooth peaks and dips, are left out.", "A reflectance is a flat surface's at normal incidence, and the colour is that of its mirror reflection in daylight. They and ε are means over polarisations. The film is free-standing and has that mean ε, and the sunlight is AM1.5G. The sphere is far smaller than the wavelength, and a value for a range is a mean over photon energy.", "The lowest plasmon is taken as the first energy at which ε₁ rises through zero with an ε₂ under 2, or under 5 if that zero is sharp. The strongest peak of energy loss can lie far higher. Over 8 eV ε₁ often grazes zero, so the plasmon can be many eV wide, and another zero could have counted. Its energy hasn't been tested against measurement."], "structure": {"cell": {"a": 4.598, "b": 13.793, "c": 6.499}, "sites": [["Mg", "2a", 0, 0, 0], ["Pd", "4l", 0, 0.5, 0.2521], ["Pd", "8n", 0, 0.1671, 0.2483], ["In", "2d", 0, 0, 0.5], ["In", "4i", 0, 0.337, 0], ["In", "4j", 0, 0.3336, 0.5]], "relaxed_in": "r²SCAN", "starting_structure": "a calculated one from the Alexandria database"}, "values": {"unscreened_plasma_energy_of_free_electrons_eV": 7.27, "least_unscreened_plasma_energy_over_polarisations_eV": 7.14, "polarisation_of_plasmon_and_onset": "none, as they are those of the mean ε", "lowest_plasmon_eV": 11.67, "interband_onset_eV": null, "reflectance_percent": {"450 nm": 36, "550 nm": 38, "633 nm": 69, "650 nm": 76}, "permittivity_at_633_nm": {"ε1": -5.7, "ε2": 3.4}, "interband_ε2": {"0.5 eV": 32, "0.75 eV": 7.8, "1 eV": 3.2, "1.25 eV": 1.8, "1.5 eV": 1.3, "2 eV": 3.0, "3 eV": 8.5, "5 eV": 6.5}, "plasmonic_quality_−ε1/ε2_at_633_nm": 1.7, "colour_CIELAB": {"L*": 72, "a*": 18, "b*": 9, "C*": 20}, "sunlight_absorbed_by_an_opaque_piece_percent": 27, "daylight_through_a_10_nm_film_percent": 58, "width_of_hyperbolic_range_eV": 0.0, "absorption_of_a_small_sphere_in_water_um2_per_um3": {"400 to 700 nm": 33, "700 to 1350 nm": 1.8}, "mean_interband_ε2_from_800_to_2500_nm": 6.2}, "ground_state": {"method": "r²SCAN", "program": "dft", "energy_above_hull_meV_per_atom": 1, "magnetic_order": "none"}, "notes_on_the_results": {"notes": ["The free electrons' plasma energy is 7.27 eV (7.4 along a, 7.1 along b and 7.3 along c). The mean ε₁ first rises through zero at 2.47 eV, but with an ε₂ of 6.8 that is too damped to count as a plasmon. The lowest zero that is sharp, or has little loss, is the plasmon at 11.67 eV.", "Up to 8 eV, the mean ε₂ of the transitions between bands has a local peak of 8.5 at 3.1 eV. It is already over 1 at 0.3 eV, the lowest energy that is looked at, so no onset is given. A clear window, in which it stays under 1 just above the plasmon, is looked for only where the plasmon lies under 5 eV.", "Between 0.5 and 5 eV, a small sphere of it in water absorbs with its most prominent peak at 2.05 eV, where its cross-section for each volume is 54 μm² per μm³ and ε is −3.8 + 3.8i for the polarisation that absorbs most. By 5 eV that cross-section has risen further, to 67. The sphere's plasmon needs ε₁ near −3.5 and a small ε₂.", "From 5.13 eV to 5.48 eV, ε₁ is negative for one polarisation and positive for another, and that is the widest of several such stretches. But to count as hyperbolic it has to be larger in size than ε₂ in both, and no such range is 0.05 eV wide. Within that stretch it comes nearest at 5.40 eV, where ε is −0.04 + 5.8i along a, 0.11 + 5.8i along b and −0.11 + 5.9i along c.", "The remaining notes are on the crystal's structure and ground state.", "The crystal's relaxation began in space group P2/m with 12 atoms in the primitive cell, and ended within 0.03 Å of the higher symmetry of space group Cmmm."]}, "run_times": {"this_property": ["r²SCAN single point with independent-particle optics (12 atoms, 320 k-points, 160-point k-mesh for the optics, 186 bands, k·p interpolation between the k-points): 68 s on 16 vCPUs (AMD EPYC)."]}}